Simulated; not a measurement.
{"formula": "Ba3Pd2Ag7", "space_group": "R-3m", "property": "Bader charges", "method": {"name": "r²SCAN, with Bader's analysis of the density", "program": "our DFT code", "known_error": "In our tests on over 100 crystals, our DFT code's and VASP's mean charges of an element differed by 0.01 e in the median, and by about 0.3 e at most, in perchlorates, where our DFT code's match a calculation with all the electrons."}, "notes": ["Sites are numbered by element in the order of the structure's list, and are given only where an element's atoms differ by 0.05 e or more.", "A Bader charge is not an oxidation state: in a salt it's usually smaller, and in an alloy it also counts how the atoms share the space.", "Our own script averages the atoms' charges, and gives any maximum of the density on a bond between two like atoms of a non-metal or metalloid to those atoms.", "Electrons between the atoms, as in an electride, count as an atom's unless the density has a maximum there."], "values": {"mean_charges_e": {"Ba": 1.17, "Pd": -0.43, "Ag": -0.38}, "charges_of_unlike_sites_e": {"Ba1": 1.29, "Ba2": 1.11, "Ag1": -0.61, "Ag2": -0.34}, "mean_basin_volumes_Å3": {"Ba": 26.5, "Pd": 20.9, "Ag": 22.7}}, "structure": {"cell": {"a": 5.811, "c": 28.725}, "sites": [["Ba", "3a", 0, 0, 0], ["Ba", "6c", 0, 0, 0.1402], ["Pd", "6c", 0, 0, 0.3327], ["Ag", "3b", 0, 0, 0.5], ["Ag", "18h", 0.1662, 0.8338, 0.4117]], "relaxed_in": "r²SCAN", "starting_structure": "a calculated one from the Alexandria database"}, "ground_state": {"method": "r²SCAN", "program": "our DFT code", "energy_above_hull_meV_per_atom": 90, "magnetic_order": "none"}, "run_times": {"this_property": ["Our DFT code, r²SCAN single point with Bader charges (12 atoms, 392 k-points): 56 s on 4 vCPUs (Intel Xeon)."]}}